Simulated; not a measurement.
{"formula": "Rb3UNp3Se8", "space_group": "R-3m", "property": "refractive index and optical absorption", "method": {"name": "r²SCAN+rVV10 by independent particles, moved to HSE06's gap, without excitons, local fields, phonons or spin–orbit coupling", "program": "dft", "known_error": "We have no test on magnets, and in our tests on 54 other crystals with direct gaps over 1.2 eV, it missed the refractive index measured below the gap by 3% on average."}, "notes": ["Spin–orbit coupling, which is left out, splits a partly filled f shell, and may change the gap and this spectrum markedly.", "The onsets share the error of HSE06's gap. We have no test on such magnets, and in our tests on four magnetic dioxides of actinides HSE06 missed the measured gap by 0.3 eV on average.", "The remaining notes are on the crystal's structure and ground state.", "A partly filled 5f shell has several states in r²SCAN, and a calculation can end in one that is up to 0.1 eV per atom above the lowest, with another gap and another ranking of the magnetic orders.", "The ground state's moments on uranium and neptunium are the spins alone, without the orbital moments that spin–orbit coupling brings. The real moments on uranium and neptunium, and their order, may be quite different, or they may vanish.", "r²SCAN puts the filled 5f levels of uranium and neptunium too high and the empty ones too low, so the real gap may be much wider than r²SCAN's.", "r²SCAN+rVV10 can choose the wrong magnetic order, or give one to a crystal that really has none."], "caution": "Some of these results are doubtful; see the notes after them.", "structure": {"cell": {"a": 8.522, "c": 23.939}, "sites": [["Rb", "9d", 0.5, 0, 0.5], ["U", "3a", 0, 0, 0], ["Np", "9e", 0.5, 0, 0], ["Se", "6c", 0, 0, 0.2664], ["Se", "18h", 0.1645, 0.8355, 0.065]], "relaxed_in": "r²SCAN+rVV10", "starting_structure": "a calculated one from the Alexandria database"}, "values": {"refractive_index_at_long_wavelengths": 2.32, "electronic_permittivity": 5.4, "refractive_index_at_589_nm": 2.62, "refractive_index_at_589_nm_by_polarisation": {"across c": 2.82, "along c": 2.17}, "birefringence_at_long_wavelengths": 0.353, "birefringence_at_589_nm": 0.697, "abbe_number": null, "onset_of_direct_absorption_at_1_per_μm_eV": 1.83, "onset_above_band_gap_eV": 0.11, "onset_of_direct_absorption_at_10_per_μm_eV": 2.16, "direct_absorption_at_589_nm_per_μm": 6.7, "efficiency_of_an_ideal_solar_cell_0.5_μm_thick_by_direct_absorption_percent": 23.5}, "ground_state": {"method": "r²SCAN+rVV10", "program": "dft", "energy_above_hull_meV_per_atom": 6, "magnetic_order": "antiferromagnetic"}, "notes_on_the_results": {"notes": ["Every transition is moved up by 1.41 eV, which makes the least direct gap 1.83 eV, as in HSE06. The band gap in HSE06 is 1.72 eV, and without phonons nothing is absorbed between the two.", "The transition across r²SCAN+rVV10's least direct gap is forbidden or nearly so: its Kane energy 2|p|²/m is under 0.01 eV. The first transition at that point whose mean Kane energy is 1 eV or more lies 2.81 eV higher.", "Some polarisation reaches 1 per μm at 1.83 eV, and at 2.87 eV all of them do, a spread of 1.04 eV. By axis, it is first reached at 1.83 eV across c and 2.86 eV along c.", "Up to 9 eV, the mean ε₂, smoothed by 0.1 eV, has 5 peaks, of which the lowest in energy and the most prominent are 1.9 at 2.2 eV, 3.2 at 3.0 eV, 5.0 at 4.9 eV and 5.3 at 5.9 eV.", "Light of 589 nm lies above the direct gap, so the index there is the real part of a complex one, which we haven't tested and which can change fast with the wavelength. The mean index doesn't rise from 656 nm to 486, where it is 2.64 and 2.42, so it has no Abbe number.", "Sunlight (AM1.5G) offers 22.0 mA/cm² above the band gap of 1.72 eV, of which a film 500 nm thick on a mirror, with no reflection at its front, absorbs 18.1 by direct transitions. With only the radiative loss of a perfect absorber with that gap, a film's efficiency would be 23.5%. That is as uncertain as the absorption near the edge.", "The shift exceeds the gap that it corrects, so the strength of the absorption near the edge is uncertain. Where that absorption is strong, the index is uncertain too, even at long wavelengths. In a magnet one shift for all transitions is crude, and those within an ion's own shell, which colour many such crystals, are missing. With uranium and Np, spin–orbit coupling could lower the edge by anything from almost nothing to about 1.2 eV, and no value from this spectrum is corrected for that. If p, d or f levels of uranium and Np form a band edge, spin–orbit coupling mixes them, which can brighten a weak or forbidden transition, though not one that parity forbids, and can shrink the spread between polarisations. r²SCAN+rVV10 misplaces the f levels of uranium and Np, so the transitions from or to them are unreliable.", "The order of its spins splits polarisations that the given structure makes alike, so the spread of the onsets is unsure, and the birefringence may owe something to that order.", "The remaining notes are on the crystal's structure and ground state.", "Relaxing the crystal in its magnetic order failed or led to another order, so its structure is not its own minimum."]}, "run_times": {"this_property": ["HSE06 single point with band energies, with its SCF unconverged, 3 runs (30 atoms, 4 k-points, bands at 5 k-points, spin-polarised): 4.2 to 9.1 min each on 32 vCPUs (Intel Xeon), summing to 21 min.", "PBEsol+U single point, with its SCF unconverged, 2 runs (30 atoms, 4 k-points, spin-polarised): 4.4 to 7.1 min each on 4 vCPUs (Intel Xeon).", "PBEsol+U single point (30 atoms, 4 k-points, spin-polarised): 13 min on 16 vCPUs (Intel Xeon).", "PBEsol+U single point (30 atoms, 4 k-points, spin-polarised): 85 s on 4 vCPUs (Intel Xeon).", "PBEsol+U search for the lowest filling of the orbitals (30 atoms, 4 k-points, spin-polarised, light settings): 31 min on 16 vCPUs (Intel Xeon).", "HSE06 single point with band energies (30 atoms, 4 k-points, bands at 5 k-points, spin-polarised): 97 min on 32 vCPUs (Intel Xeon).", "r²SCAN+rVV10 single point with independent-particle optics, with its SCF unconverged, 4 runs (30 atoms, 48 k-points, spin-polarised): from 25 min to 64 min (both of those: 1 k-point for the optics, 136 empty bands) on 16 vCPUs, summing to 2.8 h.", "r²SCAN+rVV10 single point with independent-particle optics, 2 runs (30 atoms, 48 k-points, spin-polarised): 1.8 h (1 k-point for the optics, 136 empty bands) and 4.1 h (268 empty bands, k·p interpolation between the k-points) on 32 vCPUs (Intel Xeon).", "Together these used 309 vCPU-hours."]}}